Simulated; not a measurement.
{"formula": "CsCuSe4", "space_group": "P2_12_12_1", "property": "orbital make-up of the electronic states", "method": {"name": "r²SCAN+rVV10, with Löwdin's projections of the states", "program": "our DFT code", "known_error": "In our tests on 61 crystals, our DFT code and VASP agreed within 0.05 eV on a centre and 1 point on a share nine times in ten, but another choice of orbitals often changes a share by 10 to 60% of itself, and typically moves a centre by 0.1 eV, or by 0.3 for an early metal's d and 0.7 for a metal's p."}, "notes": ["Our DFT code projects the states on free atoms' orbitals, made orthogonal by Löwdin's method, and our own script averages over energy, so counts and shares are approximate.", "A shell's centre is the mean energy of the middle 80% of its filled states, over all its element's atoms, and its marks are the means around their 10% and 90% points. Its count includes its share of the bonds, so a formally empty shell has one too.", "Energies are from the valence-band top, and states are counted down to −12 eV, or −17 for Cs 5p and Se 4p. A shell may have gaps between its marks, so its centre is a mean and needn't be a level. Weight in a distant band can pull a mark far out, and the centre too.", "The shares of the highest filled and the lowest empty state are means over any states that are degenerate with them. Those within 0.3 eV can differ, since a flatter band nearby can outweigh that state.", "The rest of the states lies in shells that aren't named, such as most elements' outer s, or in no orbital, as between the atoms. Most metals' empty p shells aren't projected on, so their neighbours' counts and shares take in part of that weight.", "The empty d shell of Cs isn't projected on, so the other atoms' shares take in part of that weight.", "These states are calculated without spin–orbit coupling, which would split Cs 5p and Se 4p.", "The remaining notes are on the crystal's structure and ground state.", "r²SCAN+rVV10 puts Cu's and Ag's filled d levels too high, so such a compound's gap is typically 0.6 to 1.1 eV too narrow, and can close."], "values": {"filled_shells": {"Cs 5p": {"electrons_per_atom": 6.0, "centre_eV": -8.27, "lower_mark_eV": -8.4, "upper_mark_eV": -7.9}, "Cu 3d": {"electrons_per_atom": 9.7, "centre_eV": -1.77, "lower_mark_eV": -3.2, "upper_mark_eV": -0.5}, "Se 4p": {"electrons_per_atom": 4.4, "centre_eV": -3.04, "lower_mark_eV": -6.5, "upper_mark_eV": -0.4}}, "shares_within_0.3_eV_of_the_valence_band_top_percent": {"Se 4p": 66, "Cu 3d": 29, "the rest": 5}, "shares_within_0.3_eV_of_the_conduction_band_bottom_percent": {"Se 4p": 78, "Cu 3d": 7, "the rest": 15}, "shares_of_the_highest_filled_state_percent": {"Se 4p": 69, "Cu 3d": 27, "the rest": 4}, "shares_of_the_lowest_empty_state_percent": {"Se 4p": 76, "Cu 3d": 8, "the rest": 16}}, "structure": {"cell": {"a": 5.525, "b": 8.957, "c": 13.883}, "sites": [["Cs", "4a", 0.1735, 0.0575, 0.3298], ["Cu", "4a", 0.0332, 0.1366, 0.0614], ["Se", "4a", 0.0856, 0.5853, 0.9338], ["Se", "4a", 0.1387, 0.6984, 0.5946], ["Se", "4a", 0.165, 0.8841, 0.0911], ["Se", "4a", 0.1625, 0.3639, 0.8401]], "relaxed_in": "r²SCAN+rVV10", "starting_structure": "a calculated one from the Materials Project"}, "ground_state": {"method": "r²SCAN+rVV10", "program": "our DFT code", "energy_above_hull_meV_per_atom": 0, "magnetic_order": "none"}, "notes_on_the_results": {"notes": ["The highest energy at which Cs 5p holds most of the states is −8.12 eV, and the next band begins 1.95 eV above that."]}, "run_times": {"this_property": ["Our DFT code, r²SCAN+rVV10 single point with density of states (24 atoms, 45 k-points, 280-point k-mesh for the density of states): 4.0 min on 16 vCPUs (AMD EPYC)."]}}